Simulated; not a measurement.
{"formula": "CeZr2GeO8", "space_group": "I-42m", "property": "orbital make-up of the electronic states", "method": {"name": "r²SCAN, with Löwdin's projections of the states", "program": "our DFT code", "known_error": "In our tests on 61 crystals, our DFT code and VASP agreed within 0.05 eV on a centre and 1 point on a share nine times in ten, but another choice of orbitals often changes a share by 10 to 60% of itself, and typically moves a centre by 0.1 eV, or by 0.3 for an early metal's d and 0.7 for a metal's p."}, "notes": ["Our DFT code projects the states on free atoms' orbitals, made orthogonal by Löwdin's method, and our own script averages over energy, so counts and shares are approximate.", "A shell's centre is the mean energy of the middle 80% of its filled states, over all its element's atoms, and its marks are the means around their 10% and 90% points. Its count includes its share of the bonds, so a formally empty shell has one too.", "What a shell has below the lowest energy that is counted, as in the 2s bands of N, O and F, is left out, so its count can be short.", "Energies are from the valence-band top, and states are counted down to −12 eV, or −17 for Ge 4s. A shell may have gaps between its marks, so its centre is a mean and needn't be a level. Weight in a distant band can pull a mark far out, and the centre too.", "The shares of the highest filled and the lowest empty state are means over any states that are degenerate with them. Those within 0.3 eV can differ, since a flatter band nearby can outweigh that state.", "The rest of the states lies in shells that aren't named, such as most elements' outer s, or in no orbital, as between the atoms. Most metals' empty p shells aren't projected on, so their neighbours' counts and shares take in part of that weight.", "The d shell of Ce is wide enough to take in part of the neighbours' states, so its weight in the filled states can be too high.", "These states are calculated without spin–orbit coupling, which would split Ce 4f.", "The remaining notes are on the crystal's structure and ground state.", "The gap in r²SCAN is typically 20 to 30% too narrow, by our tests."], "structure": {"cell": {"a": 5.098, "c": 10.876}, "sites": [["Ce", "2a", 0, 0, 0], ["Zr", "4d", 0, 0.5, 0.25], ["Ge", "2b", 0, 0, 0.5], ["O", "8i", 0.204, 0.204, 0.1664], ["O", "8i", 0.2057, 0.2057, 0.4099]], "relaxed_in": "r²SCAN", "starting_structure": "a calculated one, made by putting other elements into a structure from the Materials Project or the Crystallography Open Database and relaxing it with the learned potential PET-OMat"}, "values": {"filled_shells": {"Ce 5d": {"electrons_per_atom": 1.4, "centre_eV": -3.16, "lower_mark_eV": -4.9, "upper_mark_eV": -1.4}, "Ce 4f": {"electrons_per_atom": 0.8, "centre_eV": -1.61, "lower_mark_eV": -3.4, "upper_mark_eV": -0.5}, "Zr 4d": {"electrons_per_atom": 1.7, "centre_eV": -3.01, "lower_mark_eV": -4.5, "upper_mark_eV": -1.3}, "Ge 4s": {"electrons_per_atom": 0.6, "centre_eV": -6.85, "lower_mark_eV": -8.4, "upper_mark_eV": -5.4}, "Ge 4p": {"electrons_per_atom": 0.9, "centre_eV": -4.07, "lower_mark_eV": -4.8, "upper_mark_eV": -2.2}, "O 2p": {"electrons_per_atom": 4.9, "centre_eV": -2.22, "lower_mark_eV": -4.4, "upper_mark_eV": -0.6}}, "shares_within_0.3_eV_of_the_valence_band_top_percent": {"O 2p": 94, "Ce 4f": 2, "Zr 4d": 1, "the rest": 2}, "shares_within_0.3_eV_of_the_conduction_band_bottom_percent": {"Ce 4f": 94, "O 2p": 4, "Zr 4d": 1, "the rest": 1}, "shares_of_the_highest_filled_state_percent": {"O 2p": 95, "Ce 4f": 1, "Zr 4d": 1, "the rest": 3}, "shares_of_the_lowest_empty_state_percent": {"Ce 4f": 93, "O 2p": 3, "Zr 4d": 2, "the rest": 1}}, "ground_state": {"method": "r²SCAN", "program": "our DFT code", "energy_above_hull_meV_per_atom": 38, "magnetic_order": "none"}, "run_times": {"this_property": ["Our DFT code, r²SCAN single point with density of states (12 atoms, 6×6×6 k-mesh, 12×12×12 k-mesh for the density of states): 20 s on 16 vCPUs (Intel Xeon)."]}}